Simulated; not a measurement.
{"formula": "BaTi4O9", "space_group": "Pmmn", "property": "point defect", "of": {"defect": "interstitial Ba"}, "method": {"name": "r²SCAN supercell at one k-point, searched from several starting structures in PBEsol, relaxed in VASP, given its energies by single points in our DFT code, corrected for its size, and set against HSE06's band edges, with VASP's changes of energy in a larger supercell of 224 atoms", "program": "VASP 6.6.1 for the supercells' structures, with our DFT code for their energies, our DFT code for the band edges and the permittivity, and pydefect 0.10.1 for the correction", "known_error": "This sort of defect wasn't checked systematically, but donors' levels deeper than 0.1 eV were 0.4 eV from measured ones on average, and anion vacancies' 0.6 eV; formation energies were 0.5 eV off for Schottky and Frenkel pairs, nearly all in halides, and a like calculation of neutral oxygen vacancies was 0.8 eV off; those tests had no larger supercell. All those tests but the oxygen vacancies' had VASP's energies for the supercells, and not our DFT code's. The cells weren't relaxed again in our DFT code, which would usually change the energies only slightly. A capture's relaxation and emission peak are more sensitive to that."}, "notes": ["Charges from +2 to 0 were calculated, in a supercell of 112 atoms whose images lie 9.9 Å apart. There, at one mean-value k-point, away from Γ, VASP relaxed 23 defect structures with PBEsol, and then, with r²SCAN, the best at each charge that the defect held. A relaxation stops, often at its first step in the second functional, once it is predicted to gain under 4 meV more in the first or 8 meV in the second, and that gain is counted. One that runs out of steps may have up to 50 meV left. The size correction (after Kumagai and Oba) uses a static permittivity of 37 to 57 by axis.", "Only its likeliest places were calculated, so a lower one may have been missed. Only the nearest neighbours are listed, so longer bonds may be left out. In such a compound of Ti, HSE06's gap may be too wide as well as too narrow, and the levels' depths err with it. The edges' error also passes into the formation energies of charged states, and of those with a shallow or localised carrier.", "The remaining notes are on the crystal's structure and ground state.", "In a wide-gap oxide of Ti, V, Nb, Ta, Mo or W, the gap in r²SCAN is typically 0 to 15% below the measured edge of absorption, by our tests."], "caution": "Some of these results are doubtful; see the notes after them.", "values": {"host_band_gap_eV": 4.43, "stable_charges": [2, 1, 0], "further_charges_may_be_stable": true, "transition_levels": [{"charges": "+2/+1", "above_valence_band_eV": 3.9, "below_conduction_band_eV": 0.53, "kind": "electron localised at the defect"}, {"charges": "+1/0", "above_valence_band_eV": null, "below_conduction_band_eV": null}], "formation_energy_with_fermi_level_at_valence_band_top_eV": {"+2": -3.91, "+1": 0.0, "0": null}, "formation_energy_with_fermi_level_in_mid_gap_eV": 0.52, "growth_for_these_energies": {"favours_the_defect": "most", "chemical_potentials_from_elements_at_0_K_eV": {"Ba": -3.55}, "in_equilibrium_with": ["the phases into which the crystal would decompose, in its place", "solid Ba₂Ti₉O₂₀ from the Materials Project", "solid Ba₄Ti₁₃O₃₀ from the Materials Project", "solid Ba₃Ti₂₀O₄₀ from the Materials Project"]}, "opposite_growth": {"chemical_potentials_from_elements_at_0_K_eV": {"Ba": -6.24}, "in_equilibrium_with": ["the phases into which the crystal would decompose, in its place", "O₂ gas at 1000 K and 1 bar", "solid Ba₂Ti₉O₂₀ from the Materials Project", "solid Ba₄Ti₁₃O₃₀ from the Materials Project"], "adds_to_formation_energy_eV": 2.69}, "unpaired_electrons": {"+2": 0, "+1": 1}, "capture_of_a_carrier": {"charge_before": 1, "captures": "hole", "zero_phonon_line_eV": 3.91, "relaxation_energy_eV": 0.71, "mean_phonon_energy_meV": 89, "huang_rhys_factor": 8.0, "classical_barrier_to_nonradiative_capture_eV": 3.62, "emission_peak_if_radiative_eV": 3.2, "emission_width_at_300_K_eV": 0.61}}, "structure": {"origin_choice": 2, "cell": {"a": 3.786, "b": 14.571, "c": 6.323}, "sites": [["Ba", "2a", 0.25, 0.25, 0.2118], ["Ti", "4e", 0.25, 0.538, 0.695], ["Ti", "4e", 0.25, 0.6284, 0.248], ["O", "2b", 0.25, 0.75, 0.1604], ["O", "4e", 0.25, 0.0104, 0.3485], ["O", "4e", 0.25, 0.0994, 0.7593], ["O", "4e", 0.25, 0.5956, 0.938], ["O", "4e", 0.25, 0.6511, 0.5431]], "relaxed_in": "r²SCAN", "starting_structure": "a calculated one from the Materials Project"}, "ground_state": {"method": "r²SCAN", "program": "our DFT code", "energy_above_hull_meV_per_atom": 9, "magnetic_order": "none"}, "notes_on_the_results": {"notes": ["Aligned by the mean electrostatic potential, HSE06's valence-band top lies 0.67 eV below r²SCAN's, and its conduction-band bottom 0.55 eV above r²SCAN's, whose gap is 3.21 eV with the supercell's settings. Unless it is said below, a deep level stays put while those edges move, so its depth changes by that edge's shift.", "The formation energies and levels are from single points in our DFT code with r²SCAN, at the same k-point, on the structures that VASP relaxed: the perfect cell's and the defect's at charges of +2, +1 and 0, and also as the trapped electron distorts it. The elements' energies are our DFT code's too, as the chemical potentials are. The structures, the spins, the orbitals that decide which states count, the band masses, the changes in the larger supercell and the relaxation that follows a capture are VASP's. So are r²SCAN's own gap and band edges above, and the energy by which the perfect crystal traps a carrier, which therefore compares only roughly with the energies here.", "With r²SCAN, VASP also relaxed the states that are stable or nearly so in a larger supercell, of 224 atoms whose images lie 14.7 Å apart, and corrected them likewise. That changed their energies by −0.16 eV at +2 and −0.20 eV at +1 with the electron trapped. The results include those changes, while the structures, the relaxation that follows a capture and any other state's energy are the first cell's. Counting from the valence-band top, the first cell alone gave (+2/+1) at 3.95 eV; (+1/0) not settled. A still larger cell might move the formation energy by up to as much again, either way.", "At the level (+2/+1) the electron is localised on a single Ti (one with 6 O neighbours). Its energy is taken from the orbital that it fills, in the distorted cell with that orbital empty, since r²SCAN would spread it out, and moves with the conduction-band bottom from r²SCAN to HSE06. The level (+1/0) isn't given: a further electron may well be held like the one before it, but this method can't show how deeply. It isn't known whether the defect can turn negative.", "At a charge of +2, it has 8 O at 2.56 to 2.70 Å and 1 Ba at 3.07 Å, and one Ba atom has moved 1.1 Å away from it. At a charge of +1 the defect has the localised electron. 68% of its orbital is on one Ti. The Ti's 6 bonds to O, of 1.87 to 2.07 Å, change by between −0.01 and +0.12 Å.", "These energies put the crystal 9 meV per atom above its competing phases of other formulas, which is within the functional's error, so it is taken as level with them, which narrows the chemical potentials' range or fixes them. From its element at 0 K, whatever else that would form, it costs 3.55 eV less.", "At a charge of +1 the defect can capture a hole from the valence-band top, which frees 3.91 eV. The atoms then move, by 1.9 amu^½ Å in mass-weighted distance, and give 0.71 eV to phonons, so the emission peaks at 3.20 eV. Of that relaxation, 0.25 eV is the correction for the cell's size, mostly for the ions' polarisation beyond it. The motion and its forces are only those within the cell. By the forces that set off that motion, the phonons' mean energy is 89 meV, and so the Huang–Rhys factor is 8.0. That makes the band 0.59 eV wide at half its height in the cold, and 0.61 eV at 300 K. The two states' parabolas cross 3.6 eV up, which is the classical barrier to capture without light. Any error in HSE06's gap passes into these energies. Stiff modes rule the phonons' mean energy, so the Huang–Rhys factor is a lower bound. The hole is taken from its band's edge, though by this method it first traps itself in this crystal, by 0.71 eV, which would lower the zero-phonon line by as much. In our tests in GaN, this method's emission peaks were 0.15 to 0.9 eV too low.", "These further numbers aren't settled. A state at a charge of 0 isn't counted, since this method can't put a further, loosely held electron on the same footing as the trapped first one. If it is counted, then by r²SCAN's own states, at +2, +1 and 0, without the trapped one, (+1/0) lies 0.57 eV inside the conduction band. A carrier in a wide orbital is counted from its band edge there, and moves with it from r²SCAN to HSE06. The energy of so spread an electron depends on the cell. At its one k-point, the perfect crystal's lowest empty level lies 0.15 eV above the conduction-band bottom.", "By this method an electron also traps itself in the perfect crystal, by 0.24 eV, so no more than the rest of its depth binds it to the defect.", "These numbers aren't settled, and are only for information. With the Fermi level at the valence-band top, the formation energy came out at 4.42 eV or less at a charge of 0. A bound isn't a run's energy, but that of the next charge with a weakly bound carrier added.", "O₂ is taken as no richer than at 1000 K and 1 bar, and all else is at 0 K. With the Fermi level less than 1.95 eV above the valence-band top its energy is below zero, so it would form until it had pushed the Fermi level back."]}, "run_times": {"this_property": ["Our DFT code, r²SCAN single point, 6 runs: from 21 s (28 atoms, 24 k-points) to 2.6 min (113 atoms, 1 k-point, spin-polarised, charged cell) on 4 vCPUs, summing to 8.2 min.", "Our DFT code, HSE06 single point with band energies (28 atoms, 18 k-points, bands at 8 k-points): 3.5 min on 16 vCPUs (AMD EPYC).", "Our DFT code, r²SCAN single point with band energies, 2 runs (28 atoms, 64 k-points): 36 s (bands at 4 k-points) and 83 s (bands at 14 k-points) on 4 vCPUs.", "Our DFT code, r²SCAN DFPT Γ-point phonons, permittivity and Born charges with their ground state (28 atoms, 24 k-points, further k-points of its own for the field's response): 1.8 min on 16 vCPUs (Intel Xeon).", "pydefect, finite-size charge corrections, 26 runs: 2 to 11 s each on 4 vCPUs, summing to 1.7 min.", "Its runs, timed or not, include those on the perfect crystal, and any on an element, but not those behind its hull of competing phases."]}}